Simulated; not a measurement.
{"formula": "Nb2O5", "space_group": "C2/m", "property": "thermal expansion", "method": {"name": "harmonic phonons by finite displacements in r²SCAN", "program": "Our DFT code for the forces and phonopy 4.13 for the interpolation, with our own scripts for the force constants and sums", "known_error": "In our tests of r²SCAN, 11 of 136 crystals with a measured structure had an imaginary mode, and in 7 crystals whose lowest mode was at 20i to 73i cm⁻¹, VASP's lay within 9 cm⁻¹ of it."}, "notes": ["Wavevectors q are in the reciprocal axes of the conventional cell.", "The remaining notes are on the crystal's structure and ground state.", "The gap in r²SCAN is typically 20 to 30% too narrow, by our tests."], "caution": "Some of these results are doubtful; see the notes after them.", "structure": {"cell": {"a": 28.752, "b": 3.8, "c": 17.712, "beta": 125.08}, "sites": [["Nb", "4i", 0.0203, 0, 0.3707], ["Nb", "4i", 0.0613, 0, 0.1015], ["Nb", "4i", 0.0751, 0, 0.9024], ["Nb", "4i", 0.1122, 0, 0.6332], ["Nb", "4i", 0.1548, 0, 0.3714], ["Nb", "4i", 0.2079, 0, 0.9021], ["Nb", "4i", 0.2476, 0, 0.6325], ["Nb", "4i", 0.3417, 0, 0.8994], ["O", "4i", 0.015, 0, 0.9403], ["O", "4i", 0.0246, 0, 0.7828], ["O", "4i", 0.0522, 0, 0.6481], ["O", "4i", 0.0652, 0, 0.5004], ["O", "4i", 0.0919, 0, 0.3687], ["O", "4i", 0.102, 0, 0.2238], ["O", "4i", 0.1298, 0, 0.0742], ["O", "4i", 0.1447, 0, 0.9132], ["O", "4i", 0.1689, 0, 0.7802], ["O", "4i", 0.1875, 0, 0.6371], ["O", "4i", 0.2082, 0, 0.5012], ["O", "4i", 0.23, 0, 0.3581], ["O", "4i", 0.2734, 0, 0.0615], ["O", "4i", 0.2855, 0, 0.9148], ["O", "4i", 0.3041, 0, 0.7764], ["O", "4i", 0.3311, 0, 0.6404], ["O", "4i", 0.3764, 0, 0.3557], ["O", "4i", 0.4114, 0, 0.0551], ["O", "4i", 0.4255, 0, 0.9113], ["O", "4i", 0.4808, 0, 0.6472]], "relaxed_in": "r²SCAN", "starting_structure": "a calculated one from the Materials Project"}, "values": {"mean_linear_expansion_at_300_K_1e-6_per_K": null}, "ground_state": {"method": "r²SCAN", "program": "our DFT code", "energy_above_hull_meV_per_atom": 0, "magnetic_order": "none"}, "notes_on_the_results": {"notes": ["No expansion was calculated, since the quasi-harmonic approximation needs every phonon to be real.", "There are imaginary modes at 4 of the 6 wavevectors that were calculated. The lowest calculated mode is 83i cm⁻¹ at q = (0, 0, 1/2). It has 89% of its kinetic energy on Nb and 11% on O, and moves the atoms mostly along b. Nb moves furthest. So the crystal would distort at 0 K, unless zero-point motion prevents it. Heat can make such a structure stable, which harmonic phonons can't show."]}, "run_times": {"this_property": ["Our DFT code, r²SCAN single point, 449 runs: from 37 s (56 atoms, 40 k-points) to 4.2 min (112 atoms, 20 k-points) on 16 vCPUs, summing to 13 h.", "Our DFT code, r²SCAN DFPT permittivity and Born charges with their ground state (56 atoms, 40 k-points, further k-points of its own for the field's response): 1.8 min on 16 vCPUs (AMD EPYC).", "phonopy, phonon spectrum and thermal properties from given force constants (56 atoms): 47 s on 4 vCPUs (AMD EPYC).", "phonopy, phonon density of states from given force constants (56 atoms): 17 s on 4 vCPUs (AMD EPYC).", "Together these used 202 vCPU-hours."]}}